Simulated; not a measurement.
{"step": "(Cp)* → cyclo[CCHCHCHCH]* + H*", "abbreviations": {"Cp": "cyclopentadienyl, C5H5"}, "face": "NbSi₂(10-12)", "about": "Part of a network of reactions for the thermal atomic layer deposition of NbSi2 on itself. The slab was cut from the crystal at rev-vdW-DF2's lattice (a = 4.810, c = 6.607 Å), and is 7.6 Å thick, with its lowest 52% of atoms held and Si outermost. In rev-vdW-DF2 it had the lowest surface energy, by only 1 to 3%, of 24 endings of 6 low-index faces that aren't polar, each in its smallest cell, at chemical potentials midway between those of the film's equilibria with its two neighbouring solids. In rev-vdW-DF2's tests of this slab with Cl, CO and an adatom, a finer k-mesh than the energies' moved an energy of adsorption by up to 0.006 eV (0.5%), a wider cell (where the site was the same) by 0.01 eV (1.0%), and more held layers by 0.03 eV (2.5%), where the percentages are of those energies' mean size.", "method": "Plane-wave PAW DFT in our DFT code. rev-vdW-DF2 made the structures and vibrations, from starts that learned potentials proposed, and r²SCAN+rVV10, optB88-vdW and RPBE are single points on those structures. optB88-vdW is close kin to rev-vdW-DF2, so their agreement shows little, and RPBE has no dispersion, so it binds large fragments too weakly. A star marks what is adsorbed. Each fragment is alone in its cell on a clean face, where a film that grows is crowded and rough. Energies are electronic, with no zero-point energy unless they say so. The slab is Nb27Si60, with its lowest 45 atoms held, in a cell of 1.53 nm² by 25 Å, with a dipole correction. Its k-mesh is 2×2 shifted for structures and 3×3 shifted for energies, which are extrapolated from a Gaussian smearing of 0.2 eV. Each energy had a search for lower electronic states. rev-vdW-DF2's also tested for a magnet, and the other methods have spin only where it found one. Wavenumbers are with the slab held still, so by the reduced mass the stretch of a bond to one of its atoms is too low, by up to about half where that atom is much the lighter. Reactants and products are each at their lowest found, and apart, from runs that aren't among those timed here. Atoms count as bonded within 1.22 times the sum of their covalent radii plus 0.1 Å, and hollows of different stacking aren't told apart.", "search": "The learned potential PET-MAD began 18 scans and 40 guesses with the bonds half made, and refined the lowest, which it also tried at 24 other places. Another learned potential climbed from 32 copies of the lowest tops. DFT tried 4 of the lowest paths, and a lower one may exist. Moves between sites and conformers are taken to be faster than the step. One calculator jumped between all these structures, which is the likely cause of any warning on its trajectory's energy.", "known_errors": ["Against 15 barriers of small molecules on Ru, Rh, Ir and NiAl, derived from measurements (three are those of functionals that match molecular beams, one of them RPBE), the mean absolute error was 0.41 eV (46% of the mean size) in rev-vdW-DF2, 0.50 (55%) in r²SCAN+rVV10, 0.35 (39%) in optB88-vdW and 0.16 (18%) in RPBE. On average rev-vdW-DF2 put the 7 from the gas 0.56 eV (77%) too low, the 5 splittings on the surface 0.29 eV (31%) too low and the 3 recombinations 0.28 eV (22%) too high. In rev-vdW-DF2, 29 differences between them of over 0.2 eV (0.87 on average) were 58% off, and 86% had the right sign. So rev-vdW-DF2 missed our pass mark (0.2 eV and 25%, with differences under 50% off and 85% right in sign). RPBE met it. Trends between faces are barely tested. No measured case had a halogen, a precursor or a large ligand, or was on Mo or a silicide.", "A random 162 steps were searched again on PET-MAD alone, about three times as hard and from another seed. In rev-vdW-DF2 its top was over 0.1 eV lower (about 14% of a typical barrier) in 24, and that much higher in 11. Only 10 of the lower ones were converged saddles that lead to the products, and those were at most 0.5 eV lower.", "As a test of the program alone, VASP made r²SCAN+rVV10 single points on the same structures for 1099 steps of smaller fragments without spin. Its barriers differed from our DFT code's by a mean 0.004 eV (0.6% of their mean size), and by at most 0.03."], "outcome": "The top is a saddle that was converged on DFT's forces, with a negative curvature along its mode. DFT relaxations from its two sides gave the structures before and after it. Those could stop at 0.05 eV/Å, so either may be a shelf and no true minimum.", "top_above_the_reactants_eV": {"rev-vdW-DF2": 0.97, "r²SCAN+rVV10": 1.01, "optB88-vdW": 0.99, "RPBE": 0.86, "range": "0.15 eV, 16% of their mean size (0.04 eV without RPBE)"}, "reaction_energy_eV": {"rev-vdW-DF2": -0.51, "r²SCAN+rVV10": -0.63, "optB88-vdW": -0.46, "RPBE": -0.25, "range": "0.38 eV, 82% of their mean size (0.17 eV without RPBE)", "signs": "agree"}, "rates": {"about": "By transition-state theory, at kT/h over the highest in free energy of the top and the two sides, with no tunnelling, diffusion or count of equivalent paths. Where two fragments meet, a constant is per site, and is to be multiplied by both coverages. The adsorbate's atoms vibrate harmonically on a rigid slab, with imaginary modes and those under 50 cm⁻¹ raised to that, which understates the entropy of what is loosely bound.", "°C": [200, 300, 400], "forward": {"rev-vdW-DF2_zero_point_change_to_the_top_eV": -0.16, "rev-vdW-DF2_prefactor_over_the_top_at_300_°C_per_s": "1.7e+13", "log10_rate_constant_per_s": {"rev-vdW-DF2": [4.5, 6.1, 7.2], "r²SCAN+rVV10": [4.1, 5.7, 6.9], "optB88-vdW": [4.3, 5.9, 7.1], "RPBE": [5.7, 7.1, 8.1], "range": [1.6, 1.4, 1.2], "range_without_RPBE": [0.4, 0.4, 0.3]}}, "backward": {"rev-vdW-DF2_zero_point_change_to_the_top_eV": -0.09, "rev-vdW-DF2_prefactor_over_the_top_at_300_°C_per_s": "1.5e+14", "log10_rate_constant_per_s": {"rev-vdW-DF2": [-0.8, 1.9, 3.8], "r²SCAN+rVV10": [-2.6, 0.4, 2.6], "optB88-vdW": [-0.5, 2.2, 4.0], "RPBE": [3.2, 5.2, 6.6], "range": [5.8, 4.8, 4.0], "range_without_RPBE": [2.1, 1.8, 1.4]}}}, "in_rev-vdW-DF2": {"apart": {"(Cp)*": "C to 1 Nb (×2); C to 1 Si", "cyclo[CCHCHCHCH]*": "C to 1 Nb and 1 Si; C to 1 Nb (×4)", "H*": "H to 1 Nb and 1 Si"}, "along_the_path": {"before": {"eV_against_the_top_on_the_structures_mesh": -0.48, "parting_C9–H10_Å": 1.13, "bonded": "C to 1 Nb and 1 Si; H to 1 Nb"}, "top": {"eV_against_the_top_on_the_structures_mesh": 0.0, "parting_C9–H10_Å": 1.53, "bonded": "C to 1 Nb and 1 Si; H to 1 Nb"}, "after": {"eV_against_the_top_on_the_structures_mesh": -0.72, "parting_C9–H10_Å": 2.69, "bonded": "C to 1 Nb and 1 Si; H to 1 Nb and 1 Si"}}, "at_the_top": {"bonds_to_the_slab_Å": {"C9–Si(s)": [1.88], "C9–Nb(s)": [2.51], "H10–Nb(s)": [1.93]}, "own_bonds_Å": {"C1–C3": 1.37, "C3–C5": 1.44, "C5–C7": 1.37, "C1–C9": 1.49, "C7–C9": 1.47}, "bader_charge_e": -1.0, "bader_charges_e": {"C1": -0.07, "C3": -0.03, "C5": -0.03, "C7": -0.05, "C9": -0.87}, "work_function_eV": {"clean": 4.98, "with_it": 4.8}, "d_band_centre_of_the_bonded_atoms_when_clean_eV": 0.64, "largest_move_of_a_slab_atom_Å": 0.22, "wavenumbers_cm-1": "1019i 50 60 141 188 220 305 562 622 693 718 784 806 835 876 898 971 1025 1058 1105 1128 1263 1368 1400 1409 1516 3107 3113 3125 3134", "structure_Å": "C1 0.00 0.00 2.34; H2 -0.69 -0.79 2.07; C3 0.41 0.35 3.60; H4 0.12 -0.15 4.52; C5 1.32 1.47 3.51; H6 1.81 1.95 4.35; C7 1.47 1.82 2.19; H8 2.13 2.59 1.79; C9 0.64 0.93 1.37; H10 -0.78 1.37 1.00; Nb(s) -0.21 2.01 -0.73; Si(s) 1.37 -0.02 -0.08"}}, "doubts": ["Some of these results are doubtful; see the notes after them."], "notes_on_the_results": {"doubts": ["cyclo[CCHCHCHCH]* moves an atom of the slab by 1.01 Å, so it doesn't simply lie on the face as that was cut."]}, "run_times": ["a search for a fragment's poses with the learned potential PET-MAD (97 atoms): 719 s on 16 vCPUs (AMD EPYC).", "a search for a step's saddles with the learned potential PET-MAD (97 atoms): 1,167 s on 16 vCPUs (Intel Xeon).", "rev-vdW-DF2 search for a saddle and its ends in our DFT code, with the learned potential PET-MAD choosing the steps, 2 runs (97 atoms): 672 to 866 s each on 16 vCPUs (AMD EPYC).", "rev-vdW-DF2 relaxation of a slab in our DFT code (87 atoms): 33 s on 16 vCPUs (AMD EPYC).", "rev-vdW-DF2 single point on a slab in our DFT code, with a search for lower electronic states, 3 runs (87 to 97 atoms): 16 to 240 s each on 16 vCPUs (AMD EPYC).", "r²SCAN+rVV10 single point on a slab in our DFT code, with a search for lower electronic states, 2 runs (87 to 97 atoms): 89 to 145 s each on 16 vCPUs (AMD EPYC).", "optB88-vdW single point on a slab in our DFT code, with a search for lower electronic states, 2 runs (87 to 97 atoms): 48 to 69 s each on 16 vCPUs (AMD EPYC, Intel Xeon).", "RPBE single point on a slab in our DFT code, with a search for lower electronic states, 2 runs (87 to 97 atoms): 24 to 33 s each on 16 vCPUs (AMD EPYC).", "searches for saddles and their ends with a learned potential, and not DFT (97 atoms): 7 s on one shared H100.", "rev-vdW-DF2 force constants of an adsorbate by finite differences in our DFT code, 2 runs (97 atoms): 414 to 449 s each on 16 vCPUs (AMD EPYC)."]}